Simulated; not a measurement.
{"formula": "La5InAl2", "space_group": "I4/mcm", "property": "plasma frequency and Fermi velocity", "method": {"name": "r²SCAN", "program": "The DFT code and BoltzTraP2 26.3.1", "known_error": "In our tests on 28 metals, its plasma frequencies missed the measured ones by 13% in the median and were mostly too high, most of all in the magnets Fe and FeSn, at 1.7 and 2.6 times the measured."}, "notes": ["BoltzTraP2 interpolated the bands from 652 irreducible k-points. The sums over the Fermi surface are at 300 K, without spin–orbit coupling. The plasma frequency is Drude's, unscreened. All electrons are taken to have one mean free path λ, which isn't calculated. Correlations that make electrons heavier are left out.", "These are the figures of the magnetic order that is given, and can change much with that order.", "The remaining notes are on the crystal's structure and ground state.", "r²SCAN can give a metal moments that are too large, or that the real one lacks, and can choose the wrong order."], "structure": {"cell": {"a": 8.492, "c": 14.263}, "sites": [["La", "4c", 0, 0, 0], ["La", "16l", 0.1738, 0.6738, 0.149], ["In", "4a", 0, 0, 0.25], ["Al", "8h", 0.3858, 0.8858, 0]], "relaxed_in": "r²SCAN", "starting_structure": "a calculated one from the Alexandria database"}, "values": {"plasma_frequency_eV": 1.84, "rms_fermi_velocity_1e5_m_per_s": 2.33, "resistivity_times_mean_free_path_1e-16_ohm_m2": 37.0, "lowest_plasma_frequency_eV": 1.68, "highest_plasma_frequency_eV": 1.92, "resistivity_times_mean_free_path_along_best_axis_1e-16_ohm_m2": 33.4, "resistivity_times_mean_free_path_along_worst_axis_1e-16_ohm_m2": 47.5, "spin_polarisation_of_current_percent": 24}, "ground_state": {"method": "r²SCAN", "program": "dft", "energy_above_hull_meV_per_atom": 25, "magnetic_order": "ferromagnetic"}, "notes_on_the_results": {"notes": ["The plasma frequency is 1.92 eV in the ab plane and 1.68 along c, with a root mean square of 1.84.", "The resistivity times λ is 33.4 × 10⁻¹⁶ Ω m² in the ab plane and 47.5 along c, with a harmonic mean of 37.0.", "The mean plasma frequency is 1.45 eV for the majority spin and 1.13 eV for the minority spin, which add in squares. In these sums the two spins have 0.37 and 0.40 states per eV and atom, with root-mean-square velocities of 2.65 and 1.99 × 10⁵ m/s. With one relaxation time, the current's spin polarisation is 24%, in favour of the majority spin."]}, "run_times": {"this_property": ["r²SCAN single point with band energies, 9 runs (16 atoms, 200 k-points, spin-polarised): from 34 s (bands at 22 k-points) to 3.5 min (bands at 652 k-points) on 16 vCPUs (AMD EPYC), summing to 17 min.", "BoltzTraP2, band interpolation and Boltzmann transport, 5 runs (16 atoms): from 4 s (27 bands, 22 irreducible k-points) to 11 s (28 bands, 652 irreducible k-points) on 4 vCPUs (AMD EPYC), summing to 31 s.", "Together these used 4.6 vCPU-hours."]}}